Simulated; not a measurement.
{"material": "amorphous SiO₂/largely crystalline HfO₂ with an oxide layer of 75% In and 25% Ta", "family": "dipole layers between amorphous silica and largely crystalline hafnia", "design": {"dopant": "Ta", "codopant": "In", "share": 75}, "added_cations_1e14_per_cm2": {"In": 5.44, "Ta": 1.81}, "method": "Learned potentials made this structure. NEP89 quenched the two films, and PET-MAD relaxed them, and then, with every mass set to 25 u, melted the middle of the stack at 5000 K, held it at 3200 K for 4.5 ps, cooled it to 1400 K in 9 ps and then to 100 K, and relaxed it. r²SCAN at 500 eV (PAW, Γ point, dipole correction) then relaxed it for up to 12 steps, towards 0.12 eV/Å. Atoms tagged 0 stayed where the potentials put them, and those tagged 2 moved as one body. The undoped stacks' and crystalline oxides' values were calculated beforehand in the DFT code, with the same PAW files. A threshold shift is the vacuum step of a blank, which is the same stack with a layer of HfO₂, less this stack's.", "check_against_measurements": "This method missed its check: for six elements, differences between mean shifts were 0.32 V off, where 0.25 was allowed and predicting no change gives 0.44. That supports a large change's direction, and not its size. The other quantities are unchecked. No measured shift was compared for In.", "limits": "There is no silicon channel, gate metal or fixed charge, and the layer was put at the interface by hand. The potentials have no explicit long-range electrostatics. PET-MAD's energies favour large dipoles more than r²SCAN's do, so it probably exaggerates differences between layers. The slab's free faces can set its gap. The melt's height is fixed by an assumed volume for each oxide, which the added thickness mostly repeats.", "note": "This is one small glass. Its step scatters from glass to glass by 0.6 to 1.2 V, depending on the layer, so only the mean of many is a prediction. A state's shares are as the DFT code divides it among the atoms, and another division would give other shares.", "zero_of_the_shifts": "The blank only adds HfO₂ to HfO₂, which should shift nothing, yet its vacuum step lies 0.26 ± 0.05 V from that of the stack with no layer, for an unknown cause. So the zero of these shifts is unsure by about that much, and those from the blank were mostly more negative than the measured ones. This layer's mean shift is negative from the blank and positive from the stack with no layer, so the calculation doesn't show which way it moves a threshold.", "threshold_shift_of_all_cells_V": {"mean": -0.159, "standard_error": 0.066, "cells": 127, "mean_from_the_stack_with_no_layer": 0.106}, "r2SCAN": {"vacuum_step_hafnia_less_silica_eV": -0.535, "slab_gap_eV": 3.058, "highest_filled_state_shares": {"Si": 0.0, "O": 0.95, "Hf": 0.03, "In": 0.01, "Ta": 0.01}, "lowest_empty_state_shares": {"Si": 0.05, "O": 0.56, "Hf": 0.03, "In": 0.35, "Ta": 0.01}, "threshold_shift_V": -1.382, "largest_force_left_eV_per_angstrom": 0.076, "dopants": {"In": {"effective_coordination_number": 4.48, "oxygen_bond_angstrom": 2.104, "share_of_its_oxygens_on_Si": 0.27, "share_of_its_oxygens_on_Hf": 0.64}, "Ta": {"effective_coordination_number": 5.26, "oxygen_bond_angstrom": 1.965, "share_of_its_oxygens_on_Si": 0.0, "share_of_its_oxygens_on_Hf": 0.82}}, "Si_O_Si_bridges": 46, "oxygens_on_one_Si": 4, "O_O_bonds": 0}, "structure_from_the_learned_potentials": {"cell_angstrom": [10.5, 10.5, 29.0], "elements": "Si Si O O Si O Si O O O O O Si O O O Si O O O O Si O O Si O O O O O Si O O O O O O Si O O Si O O O Si O O O O O O Si O Si O O O Si O Si Si O Si Si Si Si Si O Si O Si O O O O Hf O Hf O O Hf O O Hf Hf Hf O Hf Hf O Hf O O O O O O O O Hf Hf O O O Hf Hf O Hf O O O O O Hf O O Hf Hf O O O Hf O O O O O Hf O O O Hf Hf O O O O Hf Hf Hf O O O O O O O In Ta O O O O In O O Ta In In In O O O O In O", "tags": "1110110010101001010011110011100110001110111001110010000001111010000001102221222211111211211112222121222122122211211222111121112111222122112121211111111111111111111111", "positions_angstrom": [[10.249, 8.039, 11.218], [8.685, 5.7, 12.543], [9.482, 7.805, 9.826], [8.092, 8.083, 7.645], [0.14, 2.559, 8.984], [0.22, 3.692, 16.208], [3.524, 4.917, 7.671], [3.116, 3.634, 6.726], [2.945, 8.789, 10.349], [4.098, 6.416, 5.179], [4.232, 3.428, 11.316], [0.769, 2.7, 5.75], [2.694, 7.626, 11.406], [2.774, 8.664, 6.149], [2.64, 6.227, 7.312], [7.659, 1.468, 9.583], [5.498, 5.743, 5.811], [0.133, 3.661, 10.226], [1.29, 6.825, 5.223], [4.812, 10.078, 5.743], [5.357, 9.456, 9.983], [4.198, 4.842, 10.488], [9.456, 7.121, 12.328], [3.604, 0.827, 10.635], [6.309, 0.128, 5.937], [5.06, 5.32, 7.318], [9.317, 5.002, 18.0], [3.628, 6.201, 11.24], [3.263, 4.589, 9.211], [6.863, 2.955, 7.38], [2.055, 2.389, 6.706], [5.214, 2.14, 9.178], [1.152, 7.233, 11.089], [10.346, 6.828, 7.564], [1.585, 2.335, 8.264], [8.13, 5.674, 8.658], [0.556, 1.96, 12.197], [7.425, 0.847, 11.072], [6.019, 1.46, 11.617], [6.619, 6.899, 5.755], [10.203, 0.788, 11.365], [10.363, 1.141, 9.776], [6.821, 7.336, 10.239], [3.594, 10.123, 8.178], [2.75, 7.057, 5.918], [7.984, 5.166, 11.199], [5.717, 5.033, 9.965], [7.538, 9.731, 11.133], [6.418, 1.572, 5.178], [9.166, 7.465, 5.323], [8.733, 1.251, 11.921], [3.431, 10.082, 6.572], [10.021, 4.987, 5.813], [7.791, 7.989, 6.038], [2.642, 0.963, 6.208], [6.151, 4.342, 5.204], [6.517, 0.387, 7.522], [0.464, 3.579, 11.833], [10.449, 9.66, 11.56], [3.854, 9.966, 9.752], [4.744, 1.992, 10.732], [9.66, 3.036, 7.733], [7.131, 5.781, 9.974], [9.029, 7.041, 8.484], [10.364, 6.546, 5.953], [6.956, 3.012, 5.747], [6.589, 1.735, 8.408], [8.534, 3.008, 5.351], [9.867, 3.431, 6.158], [9.72, 4.341, 12.833], [6.326, 8.661, 11.01], [7.341, 9.453, 5.485], [6.0, 7.294, 23.816], [8.392, 9.042, 21.809], [3.192, 0.293, 23.763], [5.693, 4.025, 18.67], [5.671, 2.043, 22.005], [9.809, 0.29, 22.294], [5.999, 0.294, 23.816], [3.142, 9.044, 21.806], [2.829, 5.48, 16.311], [2.701, 0.155, 15.556], [4.954, 1.65, 15.348], [2.905, 1.962, 19.612], [6.707, 2.065, 16.096], [7.143, 9.042, 23.393], [4.11, 5.468, 18.07], [8.284, 2.054, 19.721], [4.558, 7.293, 22.289], [6.59, 5.884, 18.69], [3.004, 8.925, 19.76], [8.34, 8.978, 14.524], [7.138, 3.789, 20.045], [5.671, 5.542, 22.004], [3.142, 2.044, 21.807], [0.75, 0.29, 23.819], [3.142, 5.546, 21.807], [6.172, 7.07, 16.006], [8.44, 3.794, 23.768], [8.354, 5.468, 19.671], [1.895, 5.54, 23.394], [5.999, 3.794, 23.818], [0.42, 9.042, 22.006], [4.343, 0.353, 20.194], [7.145, 5.542, 23.394], [1.895, 2.041, 23.394], [1.76, 1.983, 17.757], [7.144, 2.042, 23.394], [0.75, 3.791, 23.822], [3.19, 3.793, 23.762], [9.144, 7.301, 20.119], [4.323, 7.232, 20.048], [8.392, 2.044, 21.81], [5.215, 7.365, 17.873], [6.806, 0.043, 16.703], [3.192, 7.294, 23.765], [9.807, 7.291, 22.294], [4.559, 3.794, 22.29], [8.674, 1.424, 15.45], [9.648, 3.789, 20.146], [5.803, 3.881, 16.679], [2.721, 5.609, 19.645], [0.42, 5.541, 22.007], [4.252, 1.723, 17.997], [1.553, 5.286, 17.878], [1.785, 7.372, 19.633], [0.419, 2.041, 22.009], [5.721, 0.125, 18.539], [4.26, 3.688, 20.081], [1.86, 0.108, 19.565], [0.751, 7.291, 23.819], [1.896, 9.04, 23.393], [9.808, 3.791, 22.295], [1.54, 6.524, 15.116], [8.441, 7.293, 23.769], [8.441, 0.292, 23.767], [0.343, 9.704, 16.214], [8.305, 9.143, 19.724], [4.559, 0.294, 22.291], [8.786, 10.031, 16.034], [5.67, 9.044, 22.003], [9.595, 0.314, 20.199], [8.392, 5.545, 21.809], [7.091, 0.354, 19.968], [9.653, 2.085, 18.19], [9.133, 9.55, 17.987], [4.223, 9.227, 18.159], [2.544, 5.825, 13.405], [0.249, 3.775, 18.135], [6.596, 8.662, 18.732], [6.781, 2.152, 18.194], [1.714, 3.683, 19.69], [2.782, 7.891, 12.984], [9.406, 3.268, 14.799], [3.46, 7.441, 16.614], [7.607, 6.006, 13.705], [3.279, 1.758, 16.262], [2.051, 8.639, 15.566], [6.691, 7.955, 14.189], [6.139, 5.107, 15.057], [2.829, 3.48, 15.725], [5.72, 8.307, 12.451], [7.383, 3.477, 14.694], [1.754, 4.344, 12.303], [0.356, 0.301, 18.178], [4.179, 5.488, 14.597]]}, "structure_after_r2SCAN": {"cell_angstrom": [10.5, 10.5, 29.0], "elements": "Si Si O O Si O Si O O O O O Si O O O Si O O O O Si O O Si O O O O O Si O O O O O O Si O O Si O O O Si O O O O O O Si O Si O O O Si O Si Si O Si Si Si Si Si O Si O Si O O O O Hf O Hf O O Hf O O Hf Hf Hf O Hf Hf O Hf O O O O O O O O Hf Hf O O O Hf Hf O Hf O O O O O Hf O O Hf Hf O O O Hf O O O O O Hf O O O Hf Hf O O O O Hf Hf Hf O O O O O O O In Ta O O O O In O O Ta In In In O O O O In O", "tags": "1110110010101001010011110011100110001110111001110010000001111010000001102221222211111211211112222121222122122211211222111121112111222122112121211111111111111111111111", "positions_angstrom": [[10.294, 7.918, 11.212], [8.81, 5.461, 12.47], [9.524, 7.786, 9.811], [8.092, 8.083, 7.645], [0.122, 2.475, 8.958], [0.574, 3.056, 16.013], [3.524, 4.917, 7.671], [3.116, 3.634, 6.726], [3.001, 8.748, 10.457], [4.098, 6.416, 5.179], [4.312, 3.382, 11.305], [0.769, 2.7, 5.75], [2.739, 7.534, 11.462], [2.774, 8.664, 6.149], [2.64, 6.227, 7.312], [7.675, 1.459, 9.566], [5.498, 5.743, 5.811], [0.092, 3.543, 10.191], [1.29, 6.825, 5.223], [4.812, 10.078, 5.743], [5.381, 9.321, 9.948], [4.258, 4.776, 10.454], [9.532, 6.902, 12.244], [3.662, 0.757, 10.635], [6.309, 0.128, 5.937], [5.06, 5.32, 7.318], [9.55, 4.258, 17.755], [3.712, 6.137, 11.226], [3.288, 4.561, 9.203], [6.863, 2.955, 7.38], [2.055, 2.389, 6.706], [5.217, 2.114, 9.174], [1.219, 7.16, 11.065], [10.346, 6.828, 7.564], [1.585, 2.335, 8.264], [8.13, 5.674, 8.658], [0.63, 1.809, 12.144], [7.463, 0.801, 11.046], [6.061, 1.405, 11.601], [6.619, 6.899, 5.755], [10.246, 0.663, 11.317], [10.385, 1.024, 9.719], [6.91, 7.242, 10.347], [3.594, 10.123, 8.178], [2.75, 7.057, 5.918], [8.074, 4.965, 11.122], [5.764, 4.978, 9.929], [7.545, 9.689, 11.099], [6.418, 1.572, 5.178], [9.166, 7.465, 5.323], [8.792, 1.173, 11.874], [3.431, 10.082, 6.572], [10.021, 4.987, 5.813], [7.791, 7.989, 6.038], [2.642, 0.963, 6.208], [6.151, 4.342, 5.204], [6.517, 0.387, 7.522], [0.536, 3.431, 11.756], [10.48, 9.544, 11.56], [3.89, 9.89, 9.757], [4.781, 1.933, 10.734], [9.66, 3.036, 7.733], [7.189, 5.7, 9.998], [9.029, 7.041, 8.484], [10.364, 6.546, 5.953], [6.956, 3.012, 5.747], [6.589, 1.735, 8.408], [8.534, 3.008, 5.351], [9.867, 3.431, 6.158], [9.864, 4.16, 12.76], [6.356, 8.59, 11.035], [7.341, 9.453, 5.485], [6.283, 6.572, 23.58], [8.675, 8.321, 21.573], [3.475, -0.429, 23.528], [5.96, 3.323, 18.447], [5.954, 1.322, 21.769], [10.092, -0.432, 22.058], [6.282, -0.428, 23.58], [3.426, 8.322, 21.571], [2.963, 4.81, 16.14], [2.962, -0.454, 15.315], [5.232, 1.01, 15.114], [3.198, 1.252, 19.392], [6.977, 1.449, 15.846], [7.427, 8.321, 23.158], [4.343, 4.746, 17.835], [8.545, 1.339, 19.482], [4.841, 6.572, 22.054], [6.842, 5.188, 18.483], [3.266, 8.226, 19.534], [8.524, 8.436, 14.293], [7.416, 3.078, 19.815], [5.954, 4.821, 21.768], [3.425, 1.322, 21.571], [1.033, -0.432, 23.584], [3.425, 4.825, 21.571], [6.338, 6.501, 15.86], [8.723, 3.072, 23.532], [8.611, 4.762, 19.426], [2.179, 4.818, 23.158], [6.282, 3.072, 23.582], [0.704, 8.32, 21.77], [4.627, -0.347, 19.957], [7.428, 4.821, 23.159], [2.178, 1.319, 23.158], [2.039, 1.309, 17.548], [7.428, 1.32, 23.159], [1.033, 3.069, 23.586], [3.474, 3.071, 23.527], [9.414, 6.582, 19.868], [4.597, 6.529, 19.81], [8.675, 1.322, 21.574], [5.432, 6.677, 17.707], [7.076, -0.601, 16.444], [3.475, 6.572, 23.53], [10.091, 6.569, 22.059], [4.842, 3.072, 22.054], [8.933, 0.849, 15.19], [9.938, 3.075, 19.896], [6.096, 3.246, 16.45], [2.995, 4.901, 19.447], [0.703, 4.819, 21.772], [4.535, 1.059, 17.772], [1.765, 4.633, 17.74], [2.066, 6.667, 19.472], [0.702, 1.32, 21.774], [6.009, -0.571, 18.294], [4.535, 2.985, 19.861], [2.14, -0.599, 19.326], [1.035, 6.569, 23.583], [2.18, 8.318, 23.158], [10.091, 3.069, 22.059], [1.713, 5.902, 14.957], [8.724, 6.572, 23.533], [8.724, -0.43, 23.531], [0.609, 9.093, 15.966], [8.582, 8.424, 19.475], [4.842, -0.427, 22.056], [9.072, 9.449, 15.788], [5.953, 8.322, 21.768], [9.88, -0.402, 19.953], [8.675, 4.823, 21.574], [7.375, -0.351, 19.725], [9.916, 1.376, 17.941], [9.376, 8.875, 17.733], [4.492, 8.556, 17.934], [2.817, 5.45, 13.266], [0.52, 3.057, 17.974], [6.858, 7.973, 18.509], [7.05, 1.473, 17.953], [1.986, 2.965, 19.485], [2.825, 7.639, 13.066], [9.66, 2.754, 14.678], [3.598, 6.767, 16.494], [7.692, 5.671, 13.602], [3.557, 1.124, 16.039], [2.313, 8.031, 15.327], [6.743, 7.583, 14.149], [6.366, 4.559, 14.883], [3.122, 2.838, 15.489], [5.757, 8.247, 12.481], [7.662, 2.955, 14.485], [1.886, 4.167, 12.047], [0.626, -0.394, 17.948], [4.402, 4.94, 14.416]]}, "run_times": ["melt and quench of 2 cells with the learned potential PET-MAD, 64 runs (166 atoms): 2,047 to 6,101 s each on 4 vCPUs (AMD EPYC, Intel Xeon).", "r²SCAN relaxation, 128 runs (166 atoms): 127 to 1,337 s each on 16 vCPUs (AMD EPYC, Intel Xeon).", "HSE06 single point, 4 runs (166 atoms): 655 to 1,292 s each on 16 vCPUs (AMD EPYC, Intel Xeon)."]}